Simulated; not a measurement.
{"formula": "Eu2SnO4", "space_group": "Pbam", "property": "Bader charges", "method": {"name": "r²SCAN, with Bader's analysis of the density", "program": "our DFT code", "known_error": "In our tests on over 100 crystals, our DFT code's and VASP's mean charges of an element differed by 0.01 e in the median, and by about 0.3 e at most, in perchlorates, where our DFT code's match a calculation with all the electrons."}, "notes": ["A Bader charge is not an oxidation state: in a salt it's usually smaller, and in an alloy it also counts how the atoms share the space.", "Our own script averages the atoms' charges, and gives any maximum of the density on a bond between two like atoms of a non-metal or metalloid to those atoms.", "Electrons between the atoms, as in an electride, count as an atom's unless the density has a maximum there.", "The values leave out spin–orbit coupling.", "The remaining notes are on the crystal's structure and ground state.", "r²SCAN puts Eu's filled 4f levels too high, which narrows the gap of a compound of divalent Eu or closes it, and its volume can be 5% too small.", "Without a U, r²SCAN can turn an insulating oxide or halide with moments into a metal.", "r²SCAN can choose the wrong magnetic order in a metal."], "caution": "The crystal's structure or ground state is in some doubt; see the notes after the results.", "values": {"mean_charges_e": {"Eu": 1.57, "Sn": 2.39, "O": -1.39}, "mean_basin_volumes_Å3": {"Eu": 17.8, "Sn": 11.1, "O": 13.8}}, "structure": {"cell": {"a": 6.042, "b": 9.982, "c": 3.375}, "sites": [["Eu", "4g", 0.0671, 0.3232, 0], ["Sn", "2b", 0, 0, 0.5], ["O", "4g", 0.2132, 0.05, 0], ["O", "4h", 0.1314, 0.8106, 0.5]], "relaxed_in": "r²SCAN", "starting_structure": "a calculated one from the Open Quantum Materials Database"}, "ground_state": {"method": "r²SCAN", "program": "our DFT code", "energy_above_hull_meV_per_atom": 122, "magnetic_order": "ferromagnetic"}, "notes_on_the_results": {"notes": ["The remaining notes are on the crystal's structure and ground state.", "Learned potentials relaxed some other structures of this formula and put them higher, and DFT didn't calculate them, so one may still be lower.", "Going by its formulas, the lowest mixture of competing phases holds more trivalent Eu than the crystal does. r²SCAN binds that ion too weakly, and so puts the crystal too low against that mixture.", "Spin–orbit coupling takes the ground state's density of states at the Fermi level from 0.53 to 0.01 per eV per atom. So large a change may come from a sharp peak, and is then unreliable."]}, "run_times": {"this_property": ["Our DFT code, r²SCAN single point with Bader charges (14 atoms, 448 k-points, spin-polarised): 35 s on 16 vCPUs (AMD EPYC)."]}}